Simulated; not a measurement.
{"formula": "YPd2Sn", "space_group": "P2_1/m", "property": "Mössbauer parameters", "of": {"nucleus": "119Sn"}, "method": {"name": "r²SCAN", "program": "dft", "known_error": "In our tests its isomer shifts missed 27 measured ones by 0.12 mm/s on average, and its splittings were typically a quarter off, and too large for tin(II)."}, "notes": ["The parameters are for atoms at rest. Velocities are for the γ ray of 23.87 keV. The splitting has the sign of eQVzz, for the excited level's tabulated quadrupole moment Q of −132 mb (Stone, IAEA, INDC(NDS)-0833, 2021).", "The isomer shift is against CaSnO₃ or SnO₂, from the density at the nucleus by a straight line that is fitted to the measured shifts of 27 sites. How well it ranks similar crystals hasn't been tested.", "Spin–orbit coupling is left out, which can move the gradients at and beside Sn. In our tests it moved some heavy elements' by next to nothing, and Bi's in Bi₂Se₃ by over half."], "caution": "The crystal's structure or ground state is in some doubt; see the notes after the results.", "values": {"sites": {"Sn": {"isomer_shift_mm_per_s": 1.56, "quadrupole_splitting_mm_per_s": -0.64, "Vzz_1e21_V_per_m2": 7.66, "asymmetry": 0.1, "Vzz_axis": "towards a neighbouring Pd"}}}, "structure": {"cell": {"a": 4.937, "b": 4.695, "c": 6.768, "beta": 94.41}, "sites": [["Y", "2e", 0.218, 0.25, 0.2388], ["Pd", "2e", 0.6858, 0.25, 0.033], ["Pd", "2e", 0.7436, 0.25, 0.4987], ["Sn", "2e", 0.263, 0.25, 0.7347]], "relaxed_in": "r²SCAN", "starting_structure": "a calculated one from the Open Quantum Materials Database"}, "ground_state": {"method": "r²SCAN", "program": "dft", "energy_above_hull_meV_per_atom": 25, "magnetic_order": "none"}, "notes_on_the_results": {"notes": ["By Löwdin's projections, Sn's valence shell holds 1.33 s and 3.04 p electrons, of which the p orbital along the axis of Vzz holds 0.99 electrons, and the two across it 1.03 each on average. These counts move charge from anions to cations, so they compare only between sites with like neighbours, and to about 0.03 electron. In our tests an imbalance of under 0.2 electron followed the gradient poorly. In a few test crystals an s electron was worth about +3.6 mm/s of shift, and a p electron −0.4.", "The remaining notes are on the crystal's structure and ground state.", "The crystal lies 25 meV per atom above another structure of this formula, one built by analogy with a form of YPt₂Sn, in space group P6_3/mmc."]}, "run_times": {"this_property": ["r²SCAN single point with electric field gradients, 2 runs (8 atoms): 31 s (1,260 k-points) and 91 s (2,592 k-points) on 16 vCPUs (Intel Xeon).", "r²SCAN single point (8 atoms, 560 k-points): 26 s on 16 vCPUs (Intel Xeon).", "Together these used 39 vCPU-minutes."]}}